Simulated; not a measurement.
{"series": "on a free monolayer of MoS₂, with one top S in 16 missing: HY dissociates at a bond to H", "what_changes": "the molecule HY", "about": "These values are gathered from the members' own records, and the series may have further members that aren't given here. A pair of members is compared in the methods that have both. The methods disagree on it if two put it in opposite orders, each by more than any stated margin, and it's otherwise too close to tell if one is within that margin. Signs are counted likewise. A percentage is null where the mean size is within the margin. Agreement between methods doesn't show that they're right.", "quantities": [{"quantity": "the reaction energy, in eV", "methods_and_checks": ["Plane-wave PAW DFT on slabs in VASP 6.6.1, with no zero-point terms. A learned potential proposed the structures, r²SCAN+rVV10 converged them, and any other method is a single point on those. This sort of step missed our check against measurements. Against 2 measured activation energies of water's and methanol's sticking on Si(001), with zero-point terms added, r²SCAN+rVV10 was off by 0.45 eV on average (123% of their mean size), and too low in each. On the same structures the error was 0.27 eV (74%) in HSE06-D3(BJ), 0.33 eV (92%) in rev-vdW-DF2, 0.15 eV (40%) in RPBE. An apparent activation energy of sticking is only a rough measure of the saddle's energy from the gas. No precursor was checked. These checks, and any counts of repeated searches, are from calculations in our DFT code, another code. On our DFT code's structures for 81 cases, VASP's barriers and energies differed from that code's by a mean 0.016 eV in r²SCAN+rVV10 (1.4% of their mean size), by 0.009 eV or less in HSE06-D3(BJ) and RPBE (under 1%), and by 0.031 eV in rev-vdW-DF2 (3%). In the 38 quickest of 64 cases that were repeated whole, r²SCAN+rVV10's values differed by a median 0.013 eV (1%). But three of those searches ended with another path or site, and had values up to fourfold, or 1.5 eV, apart. RPBE has no dispersion term, so can put a state that dispersion binds, as it does a large adsorbed molecule, far too high. The methods' agreement is therefore also counted without it."], "members": [{"member": "H₂", "note": "Its own record lists a doubt.", "r²SCAN+rVV10": -0.28, "HSE06-D3(BJ)": -0.54, "rev-vdW-DF2": -0.21, "RPBE": 0.19}, {"member": "H₂O", "note": "Its value was withheld."}, {"member": "H₂S", "note": "Its own record lists a doubt.", "r²SCAN+rVV10": -0.36, "HSE06-D3(BJ)": -0.88, "rev-vdW-DF2": -0.41, "RPBE": 0.67}], "agreement": {"margin": 0.03, "all methods but RPBE": {"on_each_member's_sign": {"agree": 2, "disagree": 0}, "on_each_pair's_order": {"agree": 1, "disagree": 0}}, "all methods": {"on_each_member's_sign": {"agree": 0, "disagree": 2}, "on_each_pair's_order": {"agree": 0, "disagree": 1}}, "HSE06-D3(BJ) against r²SCAN+rVV10": {"on_each_member's_sign": {"agree": 2, "disagree": 0}, "on_each_pair's_order": {"agree": 1, "disagree": 0}, "mean_difference": -0.39, "mean_absolute_difference_as_percent_of_the_mean_size": 121.9, "mean_absolute_difference_in_changes_between_members_as_percent_of_their_mean_size": 325.0}, "rev-vdW-DF2 against r²SCAN+rVV10": {"on_each_member's_sign": {"agree": 2, "disagree": 0}, "on_each_pair's_order": {"agree": 1, "disagree": 0}, "mean_difference": 0.01, "mean_absolute_difference_as_percent_of_the_mean_size": 18.8, "mean_absolute_difference_in_changes_between_members_as_percent_of_their_mean_size": 150.0}, "RPBE against r²SCAN+rVV10": {"on_each_member's_sign": {"agree": 0, "disagree": 2}, "on_each_pair's_order": {"agree": 0, "disagree": 1}, "mean_difference": 0.75, "mean_absolute_difference_as_percent_of_the_mean_size": 234.4, "mean_absolute_difference_in_changes_between_members_as_percent_of_their_mean_size": 700.0}}}, {"quantity": "the adsorption energy, in eV", "methods_and_checks": ["Plane-wave PAW DFT on slabs in VASP 6.6.1, with no zero-point terms. A learned potential proposed the structures, r²SCAN+rVV10 converged them, and any other method is a single point on those. This sort of step missed our check against measurements. Against 2 measured activation energies of water's and methanol's sticking on Si(001), with zero-point terms added, r²SCAN+rVV10 was off by 0.45 eV on average (123% of their mean size), and too low in each. On the same structures the error was 0.27 eV (74%) in HSE06-D3(BJ), 0.33 eV (92%) in rev-vdW-DF2, 0.15 eV (40%) in RPBE. An apparent activation energy of sticking is only a rough measure of the saddle's energy from the gas. No precursor was checked. These checks, and any counts of repeated searches, are from calculations in our DFT code, another code. On our DFT code's structures for 81 cases, VASP's barriers and energies differed from that code's by a mean 0.016 eV in r²SCAN+rVV10 (1.4% of their mean size), by 0.009 eV or less in HSE06-D3(BJ) and RPBE (under 1%), and by 0.031 eV in rev-vdW-DF2 (3%). In the 38 quickest of 64 cases that were repeated whole, r²SCAN+rVV10's values differed by a median 0.013 eV (1%). But three of those searches ended with another path or site, and had values up to fourfold, or 1.5 eV, apart. RPBE has no dispersion term, so can put a state that dispersion binds, as it does a large adsorbed molecule, far too high. The methods' agreement is therefore also counted without it."], "members": [{"member": "H₂O", "note": "Its own record lists a doubt.", "r²SCAN+rVV10": -0.22, "HSE06-D3(BJ)": -0.21, "rev-vdW-DF2": -0.18, "RPBE": 0.09}, {"member": "H₂S", "note": "Its own record lists a doubt.", "r²SCAN+rVV10": -0.24, "HSE06-D3(BJ)": -0.68, "rev-vdW-DF2": -0.27, "RPBE": 0.81}], "agreement": {"margin": 0.03, "all methods but RPBE": {"on_each_member's_sign": {"agree": 2, "disagree": 0}, "on_each_pair's_order": {"agree": 0, "disagree": 0, "too_close_to_tell": 1}}, "all methods": {"on_each_member's_sign": {"agree": 0, "disagree": 2}, "on_each_pair's_order": {"agree": 0, "disagree": 1}}, "HSE06-D3(BJ) against r²SCAN+rVV10": {"on_each_member's_sign": {"agree": 2, "disagree": 0}, "on_each_pair's_order": {"agree": 0, "disagree": 0, "too_close_to_tell": 1}, "mean_difference": -0.215, "mean_absolute_difference_as_percent_of_the_mean_size": 97.8, "mean_absolute_difference_in_changes_between_members_as_percent_of_their_mean_size": null}, "rev-vdW-DF2 against r²SCAN+rVV10": {"on_each_member's_sign": {"agree": 2, "disagree": 0}, "on_each_pair's_order": {"agree": 0, "disagree": 0, "too_close_to_tell": 1}, "mean_difference": 0.005, "mean_absolute_difference_as_percent_of_the_mean_size": 15.2, "mean_absolute_difference_in_changes_between_members_as_percent_of_their_mean_size": null}, "RPBE against r²SCAN+rVV10": {"on_each_member's_sign": {"agree": 0, "disagree": 2}, "on_each_pair's_order": {"agree": 0, "disagree": 0, "too_close_to_tell": 1}, "mean_difference": 0.68, "mean_absolute_difference_as_percent_of_the_mean_size": 295.7, "mean_absolute_difference_in_changes_between_members_as_percent_of_their_mean_size": null}}}]}